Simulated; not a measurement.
{"formula": "LaNi2Pt3", "space_group": "P6/mmm", "property": "magnetic ordering temperature, exchange couplings and magnons", "method": {"name": "r²SCAN linear response, with a classical Monte Carlo", "program": "The DFT code and UppASD 6.0.2"}, "notes": ["The spins are turned slightly, with all the electrons free to relax, and the energy is mapped on E = −Σ J e·e over pairs of unit vectors, so a positive J favours parallel spins.", "The Curie–Weiss temperature is much rougher than an ordering temperature, and can have the wrong sign where couplings compete.", "A coupling's neighbours are the number of such pairs that an atom of its first site has, on average.", "The values leave out spin–orbit coupling."], "caution": "Some of these results are doubtful; see the notes after them.", "structure": {"cell": {"a": 5.365, "c": 4.05}, "sites": [["La", "1a", 0, 0, 0], ["Ni", "2c", "1/3", "2/3", 0], ["Pt", "3g", 0.5, 0, 0.5]], "relaxed_in": "r²SCAN", "starting_structure": "a calculated one from the Open Quantum Materials Database"}, "values": {"neel_temperature_K": 79, "mean_field_temperature_K": 91, "curie_weiss_temperature_K": 3.1, "model_keeps_the_order": true, "magnon_bandwidth_meV": 119, "fastest_magnon_speed_km_per_s": null, "mean_spins_with_what_they_induce_μB": {"Ni": 0.48}, "chief_couplings": [{"pair": "Ni–Ni", "distance_Å": 3.1, "neighbours": 3, "spins": "parallel", "J_meV": 1.75}, {"pair": "Ni–Ni", "distance_Å": 4.05, "neighbours": 2, "spins": "opposed", "J_meV": 0.25}, {"pair": "Ni–Ni", "distance_Å": 5.1, "neighbours": 6, "spins": "opposed", "J_meV": -1.55}, {"pair": "Ni–Ni", "distance_Å": 5.36, "neighbours": 6, "spins": "parallel", "J_meV": 0.63}, {"pair": "Ni–Ni", "distance_Å": 6.19, "neighbours": 3, "spins": "parallel", "J_meV": 0.5}, {"pair": "Ni–Ni", "distance_Å": 6.72, "neighbours": 12, "spins": "opposed", "J_meV": 0.22}, {"pair": "Ni–Ni", "distance_Å": 7.4, "neighbours": 6, "spins": "opposed", "J_meV": -0.57}, {"pair": "Ni–Ni", "distance_Å": 8.19, "neighbours": 6, "spins": "parallel", "J_meV": 0.37}]}, "ground_state": {"method": "r²SCAN", "program": "dft", "energy_above_hull_meV_per_atom": 0, "magnetic_order": "antiferromagnetic", "kind_of_order_is_decided_in_this_method": false}, "notes_on_the_results": {"notes": ["In this calculation it is a metal.", "All of one atom's couplings add up to: Ni +23.6 meV. In such a sum each counts as positive where it favours this order. The model fades them out between 12 and 24 Å, and each sum is of the faded ones, though the chief couplings are given whole. In the model, parallel spins lie 11 meV per spin above this order, with the structure held.", "In the model this order is stable against every small turn, so no spiral, canting or other order lies lower.", "Moments this small change their size as they turn, which the model leaves out, so the temperatures may be wrong by a factor of two or more.", "The magnons are from linear spin-wave theory without anisotropy. The long waves' speed in the slowest direction couldn't be settled. The higher magnons would be broadened by the electrons' spin flips. The model holds these small moments at a fixed size, so its magnons may be far off.", "The response is on a k-mesh of 486 points, with a smearing of 0.1 eV.", "A metal's distant couplings converge slowly. In our test on 142 metals of up to 16 atoms, by the force theorem, a k-mesh 1.5 times as fine, with the couplings faded out by 36 Å, changed the mean-field temperature by a median 1%. It changed those stiffnesses and magnon speeds that we would give as values by a median 3%, and one in ten by over 14%, and it reversed the order's stability against small turns in 9 of the metals.", "The state that began with all its spins parallel has lost its moments, and lies 2.1 meV per spin above this order in r²SCAN, which is far less than parallel spins do in the model. The long magnons' speed rests on that energy, so the model's, 39 km/s, isn't given as a value.", "The remaining notes are on the crystal's structure and ground state.", "The gap with spin–orbit coupling isn't given, since it didn't pass our checks.", "The magnetic order is undecided, since the lowest states are too close to rank with confidence. DFT often gives a metal weak moments that the real one lacks, so this one's may not be real."]}, "run_times": {"this_property": ["r²SCAN single point (12 atoms, 100 k-points, spin-polarised, light settings): 15 s on 4 vCPUs (AMD EPYC).", "r²SCAN single point with exchange couplings (12 atoms, 486 k-points, spin-polarised): 5.8 min on 16 vCPUs (Intel Xeon).", "UppASD, classical Heisenberg Monte Carlo temperature scan with the model's ground state and spin waves (4 spins and 2,282 couplings per cell, supercells of some thousands of spins): 4.2 min on 4 vCPUs (Intel Xeon).", "Together these used 1.8 vCPU-hours."]}}